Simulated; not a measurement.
{"formula": "BaFe2S3", "space_group": "Pm", "property": "relaxed structure and formation energy", "method": {"name": "r²SCAN", "program": "dft", "known_error": "On compounds other than oxides and halides in our tests, it missed measured formation enthalpies by 0.06 eV per atom and volumes by 1.6% on average. Its competing phases and elements may have used any of our builds. Put on one zero, their energies agreed within 0.13 meV per atom in nine of ten, but about one magnetic run in fifty ended in another state."}, "notes": ["A learned potential took the relaxation's first steps, and DFT finished it. No distortion of lower symmetry was looked for, except any that an order of spins or orbitals brings, so the crystal may be unstable against one.", "The hull is built from a list of measured and predicted phases of these elements, in the same method. Most of those were relaxed by a learned potential and then loosely by DFT, which in a few left the potential's cell as it was.", "In our tests the cohesive energies of 22 transition metals missed by 0.4 eV per atom on average, and a compound carries its elements' errors in proportion.", "A label such as Ba1 counts that element's sites, in the structure's order.", "The crystal's structure is within 0.1 Å of space group Amm2.", "The formation energy is relative to bcc Ba, ferromagnetic bcc Fe and orthorhombic S₈.", "Its gap is called direct or indirect in the zone of the magnetic cell, which is twice as large as the crystal's primitive cell and folds its bands.", "r²SCAN can choose the wrong magnetic order, or give one to a crystal that really has none."], "caution": "Some of these results are doubtful; see the notes after them.", "structure": {"cell": {"a": 7.314, "b": 5.238, "c": 7.32, "beta": 106}, "sites": [["Ba", "1a", 0, 0, 0], ["Ba", "1b", 0.3894, 0.5, 0.6129], ["Fe", "2c", 0.5454, 0.2394, 0.1621], ["Fe", "2c", 0.8427, 0.2397, 0.4551], ["S", "1a", 0.105, 0, 0.4717], ["S", "1a", 0.5231, 0, 0.8986], ["S", "1a", 0.5645, 0, 0.4422], ["S", "1b", 0.2905, 0.5, 0.1378], ["S", "1b", 0.8065, 0.5, 0.1934], ["S", "1b", 0.871, 0.5, 0.711]], "relaxed_in": "r²SCAN", "before_relaxation": {"source": "a measured one from the Crystallography Open Database", "space_group": "Cmcm", "cell": {"a": 8.783, "b": 11.219, "c": 5.286}, "sites": [["Ba", "4c", 0, 0.1859, 0.25], ["Fe", "8e", 0.3464, 0, 0], ["S", "4c", 0, 0.6147, 0.25], ["S", "8g", 0.2074, 0.8768, 0.25]]}}, "values": {"formation_energy_eV_per_atom": -1.238, "energy_above_hull_meV_per_atom": 0, "cohesive_energy_eV_per_atom": 4.61, "band_gap_eV": 1.13, "gap_is_direct": false, "least_direct_gap_eV": 1.14, "density_g_per_cm3": 4.25, "volume_Å3_per_atom": 22.46, "magnetic_order": "antiferromagnetic", "kind_of_order_is_decided_in_this_method": true, "net_moment_μB_per_formula_unit": 0.0, "dimensions_of_bonding": 3, "is_polar": true, "nearest_neighbours_Å": {"Fe–S": 2.27, "Ba–S": 3.31}, "neighbours": {"Ba1": "10 S (8 at 3.32 to 3.46 and 2 at 4.09 to 4.14 Å) and 8 Fe (2 at 4.01 and 6 at 4.03 Å) [2 more S at 4.43 to 4.49 Å]", "Ba2": "10 S (8 at 3.31 to 3.40 and 2 at 4.05 to 4.10 Å) and 8 Fe at 4.02 to 4.10 Å [2 more S at 4.50 to 4.52 Å]", "Fe1 and Fe2": "4 S at 2.27 to 2.37 Å and 3 Fe at 2.51 to 2.73 Å [FeS₄ tetrahedron, angles 103 to 115°]", "S1 and S4": "2 Fe at 2.27 to 2.28 Å (67 to 74° apart) and 3 Ba at 3.32 to 3.35 Å", "S2 and S6": "2 Fe at 2.27 to 2.28 Å (67 to 73° apart) and 4 Ba (3 at 3.33 to 3.40 and 1 at 4.05 to 4.09 Å)", "S3": "4 Fe at 2.37 Å and 2 Ba at 3.31 Å", "S5": "4 Fe at 2.31 Å and 2 Ba at 3.46 Å"}, "lowest_mixture_of_other_formulas": [{"formula": "Ba7Fe6S14", "space_group": "C2/c", "share_of_atoms": 0.643, "formation_energy_eV_per_atom": -1.602, "structure_is_from": "the Materials Project"}, {"formula": "FeS", "space_group": "P4/nmm", "share_of_atoms": 0.333, "formation_energy_eV_per_atom": -0.55, "structure_is_from": "the Materials Project"}, {"formula": "Fe", "share_of_atoms": 0.024}], "energy_above_that_mixture_meV_per_atom": -25}, "measured": ["Measured at an unlisted temperature, in space group Cmcm: a = 8.783 Å, b = 11.219 Å and c = 5.286 Å (Hong and Steinfink, Journal of Solid State Chemistry 5, 93, 1972; COD 1527523). The relaxed volume is 3.5% larger. The relaxed crystal is less symmetric than the measured one: its cell's shape differs by strains of up to 2.9%, and its atoms are displaced by up to 0.19 Å.", "The measured magnetic order is antiferromagnetic, in stripes, with ferromagnetic rungs that alternate along the ladders, at 4 K, by neutron diffraction, on a powder (Takahashi et al., arXiv:1507.05864, 2015).", "The measured ordered moment of its Fe atoms is 1.2 μB, at 4 K, by neutron diffraction, on a powder (Takahashi et al., arXiv:1507.05864, 2015).", "The measured Néel temperature is 119 K, one of several that range from 105 to 124 K, by magnetic susceptibility, on a single crystal (Takahashi et al., arXiv:1507.05864, 2015).", "The measured top of the magnon band is 210.7 meV, at 5 K, by inelastic neutron scattering, on a powder (Wang et al., arXiv:1609.00465, 2016).", "The measured Debye temperature is 244 K, from heat capacity below 4 K, on single crystals (Takahashi et al., arXiv:1507.05864, 2015).", "The measured hyperfine field of its Fe atoms is 13.5 T, at 9 K, by Mössbauer spectroscopy, on a powder (Takahashi et al., arXiv:1507.05864, 2015).", "A real order can be non-collinear, or repeat over a longer distance than any of the few arrangements that are calculated.", "An ordered moment that is measured by neutrons includes the orbital part, and in an antiferromagnet is lowered by zero-point fluctuations of the spins, while a calculated one is the spin within a sphere.", "Measured on BaFe2S3 (Cmcm): band gap 0.16 eV (Arrhenius fit of resistivity).", "Measured on BaFe2S3 (Cmcm): volume 21.70 Å³/atom (diffraction)."], "notes_on_the_results": {"notes": ["The crystal's relaxation began in space group Cmcm with 12 atoms in the primitive cell, and didn't keep that symmetry.", "Through its 10 S, each Ba shares faces with 4 Ba, edges with 4 Ba and 8 Fe, and corners with 4 Ba and 8 Fe. Through its 4 S, each Fe shares edges with 4 Ba and 3 Fe, and corners with 4 Ba and 2 Fe (Fe–S–Fe 99 to 110°).", "No other structure of this formula was found to lie lower.", "Without a U, the gap in r²SCAN of a compound with moments on an open d shell can be several times too narrow."]}, "run_times": {"relaxation_and_ground_state": ["r²SCAN single point, 2 runs (12 atoms): 7 s (192 k-points, light settings) and 9 s (48 k-points, spin-polarised) on 4 vCPUs (AMD EPYC).", "r²SCAN single point, 31 runs (spin-polarised): from 8 s (12 atoms, 192 k-points, light settings) to 58 s (24 atoms, 96 k-points, light settings) on 16 vCPUs (AMD EPYC), summing to 11 min.", "r²SCAN relaxation, 9 runs: from 9 s (12 atoms, 175 k-points, 7 steps) to 2.9 min (24 atoms, 75 k-points, spin-polarised, 8 steps) on 16 vCPUs (AMD EPYC), summing to 6.8 min.", "r²SCAN single point with band energies, 3 runs (24 atoms, 128 k-points, spin-polarised): from 1.7 min (bands at 34 k-points) to 2.0 min (bands at 70 k-points) on 16 vCPUs (AMD EPYC), summing to 5.4 min.", "Together these used 6.2 vCPU-hours."]}}